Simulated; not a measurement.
{"formula": "RbInAl2Br8", "space_group": "R-3", "property": "spin–orbit splittings at the band edges", "method": {"name": "r²SCAN with spin–orbit coupling", "program": "dft", "known_error": "In our tests on 11 semiconductors with no atom heavier than tellurium, r²SCAN's split-off energies were typically 5% under the measured ones (in Carrier and Wei, arXiv:cond-mat/0403409), while its gaps are usually too narrow, and its spin splittings have had only one test against measurement (Sakano et al., arXiv:1205.3005)."}, "notes": ["The bands, and so the gap, were made self-consistent with spin–orbit coupling, with no atom moved.", "The crystal has an inversion, which with time reversal keeps every level twofold, so no band's spins are split.", "Coordinates of k are in the reciprocal axes of the conventional cell.", "The remaining notes are on the crystal's structure and ground state.", "The gap of a halide in r²SCAN+rVV10 is typically 25 to 35% too narrow, by our tests."], "values": {"r²SCAN_gap_without_the_coupling_eV": 3.94, "r²SCAN_gap_with_the_coupling_eV": 3.91, "valence_top_at": "near k = (0.13, 0.15, 0.23)", "conduction_bottom_at": "zone-boundary point k = (0, 0, 1.5)", "valence_spin_splitting_meV": 0, "valence_spin_splitting_coefficient_α_eV_Å": 0, "conduction_spin_splitting_meV": 0, "conduction_spin_splitting_coefficient_α_eV_Å": 0}, "structure": {"cell": {"a": 7.01, "c": 28.672}, "sites": [["Rb", "3a", 0, 0, 0], ["In", "3b", 0, 0, 0.5], ["Al", "6c", 0, 0, 0.2579], ["Br", "6c", 0, 0, 0.338], ["Br", "18f", -0.0038, 0.3917, 0.4359]], "relaxed_in": "r²SCAN+rVV10", "starting_structure": "a calculated one from the Alexandria database"}, "ground_state": {"method": "r²SCAN+rVV10", "program": "dft", "energy_above_hull_meV_per_atom": 8, "magnetic_order": "none"}, "notes_on_the_results": {"notes": ["Without the coupling, neither edge is a threefold level that lies clear of the other bands, so no split-off energy is given."]}, "run_times": {"this_property": ["r²SCAN single point, 2 runs (12 atoms): 6 s (25 k-points) and 12 s (108 k-points) on 4 vCPUs (Intel Xeon).", "r²SCAN single point with band energies (12 atoms, 25 k-points, bands at 52 k-points): 4 s on 16 vCPUs (AMD EPYC).", "r²SCAN single point with band energies (12 atoms, 25 k-points, bands at 18 k-points): 10 s on 4 vCPUs (Intel Xeon).", "r²SCAN+SOC single point with band energies (12 atoms, 25 k-points, with a search for the band edges over many further k-points): 6 s on 16 vCPUs (AMD EPYC).", "Together these used 4.5 vCPU-minutes."]}}